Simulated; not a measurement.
{"formula": "C5H7N5O2S", "space_group": "P2_1/c", "property": "orbital make-up of the electronic states", "method": {"name": "r²SCAN+rVV10, with Löwdin's projections of the states", "program": "our DFT code", "known_error": "In our tests on 61 crystals, our DFT code and VASP agreed within 0.05 eV on a centre and 1 point on a share nine times in ten, but another choice of orbitals often changes a share by 10 to 60% of itself, and typically moves a centre by 0.1 eV, or by 0.3 for an early metal's d and 0.7 for a metal's p."}, "notes": ["Our DFT code projects the states on free atoms' orbitals, made orthogonal by Löwdin's method, and our own script averages over energy, so counts and shares are approximate.", "A shell's centre is the mean energy of the middle 80% of its filled states, over all its element's atoms, and its marks are the means around their 10% and 90% points. Its count includes its share of the bonds, so a formally empty shell has one too.", "Energies are from the valence-band top, and states are counted down to −12 eV. A shell may have gaps between its marks, so its centre is a mean and needn't be a level. Weight in a distant band can pull a mark far out, and the centre too.", "The shares of the highest filled and the lowest empty state are means over any states that are degenerate with them. Those within 0.3 eV can differ, since a flatter band nearby can outweigh that state.", "The rest of the states lies in shells that aren't named, such as most elements' outer s, or in no orbital, as between the atoms.", "The remaining notes are on the crystal's structure and ground state.", "In a crystal of molecules, the gap in r²SCAN+rVV10 was typically 35 to 45% narrower than by G₀W₀ in our tests."], "caution": "Some of these results are doubtful; see the notes after them.", "values": {"filled_shells": {"C 2p": {"electrons_per_atom": 2.9, "centre_eV": -4.61, "lower_mark_eV": -9.0, "upper_mark_eV": -0.9}, "H 1s": {"electrons_per_atom": 0.7, "centre_eV": -5.17, "lower_mark_eV": -10.1, "upper_mark_eV": -2.7}, "O 2p": {"electrons_per_atom": 4.7, "centre_eV": -4.38, "lower_mark_eV": -7.7, "upper_mark_eV": -2.6}, "N 2p": {"electrons_per_atom": 3.2, "centre_eV": -5.16, "lower_mark_eV": -9.4, "upper_mark_eV": -1.4}, "S 3p": {"electrons_per_atom": 1.4, "centre_eV": -8.33, "lower_mark_eV": -11.4, "upper_mark_eV": -4.5}}, "shares_within_0.3_eV_of_the_valence_band_top_percent": {"C 2p": 84, "N 2p": 10, "H 1s": 5, "the rest": 1}, "shares_within_0.3_eV_of_the_conduction_band_bottom_percent": {"N 2p": 77, "S 3p": 4, "C 2p": 4, "O 2p": 3, "the rest": 11}, "shares_of_the_highest_filled_state_percent": {"C 2p": 85, "N 2p": 9, "H 1s": 4, "O 2p": 1, "the rest": 1}, "shares_of_the_lowest_empty_state_percent": {"N 2p": 76, "C 2p": 6, "S 3p": 4, "O 2p": 3, "H 1s": 1, "the rest": 11}}, "structure": {"cell": {"a": 7.983, "b": 9.938, "c": 10.564, "beta": 100.34}, "sites": [["C", "4e", 0.0351, 0.0322, 0.2325], ["C", "4e", 0.0773, 0.0596, 0.8277], ["C", "4e", 0.1579, 0.607, 0.607], ["C", "4e", 0.2264, 0.7133, 0.9583], ["C", "4e", 0.291, 0.6672, 0.5428], ["H", "4e", 0.0272, 0.1124, 0.3], ["H", "4e", 0.1274, 0.743, 0.878], ["H", "4e", 0.1732, 0.6364, 0.0128], ["H", "4e", 0.2097, 0.0708, 0.821], ["H", "4e", 0.3318, 0.6691, 0.9196], ["H", "4e", 0.3416, 0.5894, 0.4864], ["H", "4e", 0.399, 0.6972, 0.6159], ["O", "4e", 0.3387, 0.1815, 0.3296], ["O", "4e", 0.4928, 0.5085, 0.2647], ["N", "4e", 0.0008, 0.1445, 0.9042], ["N", "4e", 0.1882, 0.0015, 0.1922], ["N", "4e", 0.1987, 0.1185, 0.5637], ["N", "4e", 0.2743, 0.2135, 0.5828], ["N", "4e", 0.3662, 0.1842, 0.0927], ["S", "4e", 0.3636, 0.0949, 0.2268]], "relaxed_in": "r²SCAN+rVV10", "starting_structure": "a measured one from the Crystallography Open Database"}, "ground_state": {"method": "r²SCAN+rVV10", "program": "our DFT code", "energy_above_hull_meV_per_atom": 360, "magnetic_order": "none"}, "notes_on_the_results": {"notes": ["What a shell has below the lowest energy that is counted, as in the 2s bands of N, O and F, is left out, so its count can be short. That limit may run through a band here, so the marks and centres of H 1s and S 3p may depend on it."]}, "run_times": {"this_property": ["Our DFT code, r²SCAN+rVV10 single point with density of states (80 atoms, 36 k-points, 252-point k-mesh for the density of states): 2.9 min on 16 vCPUs (AMD EPYC)."]}}